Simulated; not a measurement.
{"formula": "YMnRuSi2", "space_group": "I-4m2", "property": "optical response and colour of a metal", "method": {"name": "r²SCAN", "program": "dft", "known_error": "In our tests on 21 metals, its reflectance near 633 nm missed the measured one by 4 percentage points in the median, but by 19 to 28 in copper, TiN and AuAl₂, and in an earlier test by 38 in VN."}, "notes": ["The spectrum is that of independent particles, without local fields or spin–orbit coupling. The free electrons' damping isn't calculated, but taken as 0.1 eV. The transitions between bands are smeared by 0.1 eV, and their lifetimes, which would smooth peaks and dips, are left out.", "A reflectance is a flat surface's at normal incidence, and the colour is that of its mirror reflection in daylight. They and ε are means over polarisations. The film is free-standing and has that mean ε, and the sunlight is AM1.5G. The sphere is far smaller than the wavelength, and a value for a range is a mean over photon energy.", "These are the figures of the magnetic order that is given, and can change much with that order. The plasma energy and colour can be far off if the moments are false.", "The lowest plasmon is taken as the first energy at which ε₁ rises through zero with an ε₂ under 2, or under 5 if that zero is sharp. The strongest peak of energy loss can lie far higher. Over 8 eV ε₁ often grazes zero, so the plasmon can be many eV wide, and another zero could have counted. Its energy hasn't been tested against measurement.", "The remaining notes are on the crystal's structure and ground state.", "r²SCAN can give a metal moments that are too large, or that the real one lacks, and can choose the wrong order."], "structure": {"cell": {"a": 3.979, "c": 10.292}, "sites": [["Y", "2a", 0, 0, 0], ["Mn", "2c", 0, 0.5, 0.25], ["Ru", "2d", 0, 0.5, 0.75], ["Si", "4e", 0, 0, 0.3806]], "relaxed_in": "r²SCAN", "starting_structure": "a calculated one from the Open Quantum Materials Database"}, "values": {"unscreened_plasma_energy_of_free_electrons_eV": 3.75, "least_unscreened_plasma_energy_over_polarisations_eV": 3.56, "polarisation_of_plasmon_and_onset": "along c", "lowest_plasmon_eV": 16.92, "interband_onset_eV": null, "reflectance_percent": {"450 nm": 44, "550 nm": 49, "633 nm": 54, "650 nm": 53}, "permittivity_at_633_nm": {"ε1": 1.3, "ε2": 21}, "interband_ε2": {"0.5 eV": 17, "0.75 eV": 20, "1 eV": 21, "1.25 eV": 30, "1.5 eV": 24, "2 eV": 21, "3 eV": 13, "5 eV": 7.2}, "colour_CIELAB": {"L*": 76, "a*": 3, "b*": 6, "C*": 6}, "sunlight_absorbed_by_an_opaque_piece_percent": 48, "daylight_through_a_10_nm_film_percent": 27, "width_of_hyperbolic_range_eV": 0.0, "absorption_of_a_small_sphere_in_water_um2_per_um3": {"400 to 700 nm": 16, "700 to 1350 nm": 4.7}, "mean_interband_ε2_from_800_to_2500_nm": 23}, "ground_state": {"method": "r²SCAN", "program": "dft", "energy_above_hull_meV_per_atom": 0, "magnetic_order": "ferromagnetic"}, "notes_on_the_results": {"notes": ["The free electrons' plasma energy is 3.75 eV (3.6 across c and 4.1 along c). The plasmon is given for light polarised along c, where the crystal conducts best. That polarisation's ε₁ first rises through zero at 0.87 eV, but with an ε₂ of 20 that is too damped to count as a plasmon. The lowest zero that is sharp, or has little loss, is the plasmon at 16.92 eV.", "Up to 8 eV, the mean ε₂ of the transitions between bands has a local peak of 30 at 1.2 eV. For light polarised along c, the ε₂ of the transitions between bands is already over 1 at 0.3 eV, the lowest energy that is looked at, so no onset is given. A clear window, in which it stays under 1 just above the plasmon, is looked for only where the plasmon lies under 5 eV.", "At 633 nm, depending on the polarisation, it reflects 55% across c and 50% along c, a contrast of 6 points by the unrounded values.", "The absorption of a small sphere of it in water has no strong, clear peak between 0.5 and 5 eV, but rises to 55 μm² per μm³ by 5 eV. The sphere's plasmon needs ε₁ near −3.5 and a small ε₂.", "From 6.46 eV to 7.01 eV, ε₁ is negative for one polarisation and positive for another, and that is the widest of several such stretches. But to count as hyperbolic it has to be larger in size than ε₂ in both, and no such range is 0.05 eV wide. Within that stretch it comes nearest at 6.64 eV, where ε is −0.70 + 7.4i across c and 1.0 + 7.3i along c."]}, "run_times": {"this_property": ["r²SCAN single point with independent-particle optics (5 atoms, 1,125 k-points, 41 empty bands, k·p interpolation between the k-points, spin-polarised): 8.6 min on 4 vCPUs (AMD EPYC)."]}}